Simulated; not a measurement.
{"formula": "CuN3", "space_group": "I4_1/amd", "property": "effective masses", "method": {"name": "r²SCAN+rVV10 without spin–orbit coupling or phonons, as the bare bands' conductivity masses, averaged over each edge's carriers at 300 K", "program": "The DFT code and BoltzTraP2 26.3.1"}, "notes": ["A carrier's mass is the harmonic mean over directions.", "The distance to the next band is the least at one k-point, among the states within 0.1 eV of the edge.", "Spin–orbit coupling splits a degenerate valence top, and can make the holes' density-of-states mass lighter.", "The remaining notes are on the crystal's structure and ground state.", "r²SCAN makes azides too stable beside N₂. So an azide can seem stable though the real one would release energy by giving off N₂."], "caution": "Some of these results are doubtful; see the notes after them.", "structure": {"origin_choice": 2, "cell": {"a": 7.916, "c": 5.81}, "sites": [["Cu", "8c", 0, 0, 0], ["N", "8d", 0, 0, 0.5], ["N", "16h", 0, 0.0653, 0.6824]], "relaxed_in": "r²SCAN+rVV10", "starting_structure": "a calculated one from the Materials Project"}, "values": {"electron_mass_mₑ": 0.45, "electron_masses_by_direction_mₑ": {"in the ab plane": 0.81, "along c": 0.24}, "electron_density_of_states_mass_mₑ": 0.5, "effective_density_of_conduction_states_at_300_K_per_cm3": 8.9e+18, "conduction_bottom_at": "Γ", "distance_to_the_next_conduction_band_eV": 0.48, "hole_mass_mₑ": 0.87, "hole_masses_by_direction_mₑ": {"in the ab plane": 1.2, "along c": 0.56}, "hole_density_of_states_mass_mₑ": 1.4, "effective_density_of_valence_states_at_300_K_per_cm3": 4e+19, "valence_top_at": "Γ", "distance_to_the_next_valence_band_eV": 0.0}, "ground_state": {"method": "r²SCAN+rVV10", "program": "dft", "energy_above_hull_meV_per_atom": 598, "magnetic_order": "none"}, "notes_on_the_results": {"notes": ["Two bands meet at the valence top.", "The gap of these bands, 1.08 eV, is well under HSE06's with spin–orbit coupling, 2.03, so a light band's mass is probably too light.", "The remaining notes are on the crystal's structure and ground state.", "The crystal's relaxation began in space group I4_1/a with 16 atoms in the primitive cell, and ended within 0.03 Å of the higher symmetry of space group I4_1/amd.", "The crystal's strongest bonds, judged by their lengths, formed chains before its relaxation, and now form a three-dimensional network.", "At its size, the gap in r²SCAN+rVV10 is typically 20 to 40% too narrow, by our tests, and can be under half the real one."], "on_the_method": {"known_error": "These bands' gap is far from HSE06's, which our tests don't cover, and a light band's mass can then be off by a factor of two or more."}}, "run_times": {"this_property": ["r²SCAN+rVV10 single point with band energies, 2 runs (16 atoms, 45 k-points): 10 s (bands at 48 k-points) and 21 s (bands at 40 k-points) on 4 vCPUs (AMD EPYC).", "r²SCAN+rVV10 single point with band energies, 4 runs (16 atoms, 45 k-points): from 5 s (bands at 76 k-points) to 11 s (bands at 320 k-points) on 16 vCPUs (AMD EPYC), summing to 34 s.", "BoltzTraP2, band interpolation and Boltzmann transport (16 atoms, 5 bands, 321 irreducible k-points): 20 s on 4 vCPUs (AMD EPYC).", "Together these used 12 vCPU-minutes."]}}